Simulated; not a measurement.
{"formula": "MnAl2", "space_group": "I4_1/amd", "property": "magnetic moments under pressure", "method": {"name": "r²SCAN, from cells of slightly less and more volume with the shape and atoms relaxed, at 0 K", "program": "dft", "known_error": "In our tests of r²SCAN on three strongly magnetic metals, the net moment's fall with pressure was within 12% of the measured one in two of them, but three times too small in YFe₂, and in 29 crystals whose d ln m/d ln V was 1 or more, another meta-GGA found no magnetic order in half, and typically differed by a factor of two in the rest."}, "notes": ["r²SCAN can give V, Cr or Mn moments that are too large, or that the real metal lacks, and may then make it far too soft. In one test, on ten metals in which a third or more of the atoms were of those elements and had at least 1 μB, three bulk moduli were 24 to 43% below the measured ones, and the rest within 18%.", "The remaining notes are on the crystal's structure and ground state.", "r²SCAN can give a metal moments that are too large, or that the real one lacks, and can choose the wrong order.", "r²SCAN's large moments on Mn made several metals' volumes over 5% too large in our tests."], "structure": {"origin_choice": 2, "cell": {"a": 3.82, "c": 23.245}, "sites": [["Mn", "8e", 0, 0.25, 0.295], ["Al", "8e", 0, 0.25, 0.125], ["Al", "8e", 0, 0.25, 0.7888]], "relaxed_in": "r²SCAN", "starting_structure": "a calculated one from the Alexandria database"}, "values": {"log_moment_slope_with_log_volume": 1.36, "hydrostatic_bulk_modulus_GPa": 99.2}, "ground_state": {"method": "r²SCAN", "program": "dft", "energy_above_hull_meV_per_atom": 18, "magnetic_order": "ferromagnetic"}, "notes_on_the_results": {"notes": ["With 2% less and more volume (steps of 0.02 in ln V), and the shape and atoms relaxed, in the same magnetic order, the pressure changes by +2.11 and −1.85 GPa, which is a bulk modulus of 99.2 GPa. Each 1% of volume changes a by 0.33% and c by 0.34%.", "The integral of the spin density's size, which is 1.16 μB per atom, changes by −2.68% when squeezed and by +2.75% when stretched, so d ln m/d ln V is 1.36. The net moment changes by −0.063 and +0.067 μB per formula unit."]}, "run_times": {"this_property": ["r²SCAN relaxation in a fixed cell, 7 runs (12 atoms, 675 k-points, spin-polarised): from 16 s (1 step) to 37 s (4 steps) on 16 vCPUs (Intel Xeon), summing to 3.1 min."]}}